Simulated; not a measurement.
{"formula": "Tl2AgLuCl6", "space_group": "P-1", "property": "relaxed structure and formation energy", "method": {"name": "r²SCAN+rVV10", "program": "our DFT code"}, "notes": ["A learned potential took the relaxation's first steps, and DFT finished it. No distortion of lower symmetry was looked for, except any that an order of spins or orbitals brings, so the crystal may be unstable against one.", "The values with spin–orbit coupling rest on a further run, with no atom moved. All the others leave it out. In our tests on six compounds, our DFT code and VASP differed by 0.01 eV per atom on average in the coupling's effect on the formation energy.", "The hull is built from a list of measured and predicted phases of these elements, in the same method. Most of those were relaxed by a learned potential and then loosely by DFT, which in a few left the potential's cell as it was.", "In our tests the cohesive energies of 22 transition metals missed by 0.4 eV per atom on average, and a compound carries its elements' errors in proportion.", "Without spin–orbit coupling, which lowers free atoms of Tl, Pb, Bi and Po, the cohesive energy is too high.", "A label such as Cl1 counts that element's sites, in the structure's order.", "Our list of phases has no other structure of this formula, so none was compared.", "r²SCAN+rVV10 puts Cu's and Ag's filled d levels too high, so such a compound's gap is typically 1 to 2 eV too narrow, and can close.", "With spin–orbit coupling a gap in r²SCAN+rVV10 is usually too narrow, so it needn't be nearer the real one than the gap without."], "structure": {"cell": {"a": 7.251, "b": 7.28, "c": 7.17, "alpha": 117.89, "beta": 118.64, "gamma": 59.18}, "sites": [["Tl", "2i", 0.2386, 0.2637, 0.7577], ["Ag", "1h", 0.5, 0.5, 0.5], ["Lu", "1a", 0, 0, 0], ["Cl", "2i", 0.2046, 0.8392, 0.3287], ["Cl", "2i", 0.214, 0.2694, 0.2096], ["Cl", "2i", 0.312, 0.6989, 0.824]], "relaxed_in": "r²SCAN+rVV10", "before_relaxation": {"source": "a guess, made by putting other elements into another crystal's structure, and relaxing or resizing it with learned potentials", "space_group": "P-1", "cell": {"a": 7.369, "b": 7.402, "c": 10.278, "alpha": 89.68, "beta": 89.88, "gamma": 87.75}, "sites": [["Tl", "2i", 0.0021, 0.5003, 0.2431], ["Tl", "2i", 0.4969, 0.9923, 0.7372], ["Ag", "1a", 0, 0, 0], ["Ag", "1h", 0.5, 0.5, 0.5], ["Lu", "1b", 0, 0, 0.5], ["Lu", "1e", 0.5, 0.5, 0], ["Cl", "2i", 0.0565, 0.9365, 0.7442], ["Cl", "2i", 0.2207, 0.2985, 0.0022], ["Cl", "2i", 0.2381, 0.7499, 0.4408], ["Cl", "2i", 0.2535, 0.2302, 0.5013], ["Cl", "2i", 0.2882, 0.7755, 0.0559], ["Cl", "2i", 0.4429, 0.5607, 0.7561]]}}, "values": {"formation_energy_eV_per_atom": -1.694, "energy_above_hull_meV_per_atom": 11, "cohesive_energy_eV_per_atom": 3.73, "band_gap_eV": 3.51, "gap_is_direct": false, "least_direct_gap_eV": 3.73, "density_g_per_cm3": 5.51, "volume_Å3_per_atom": 27.26, "magnetic_order": "none", "formation_energy_with_spin_orbit_eV_per_atom": -1.654, "band_gap_with_spin_orbit_eV": 3.19, "least_direct_gap_with_spin_orbit_eV": 3.41, "dimensions_of_bonding": 3, "is_polar": false, "nearest_neighbours_Å": {"Lu–Cl": 2.56, "Ag–Cl": 2.66, "Tl–Cl": 3.2}, "neighbours": {"Tl": "6 Cl at 3.20 to 3.38 Å [2 more Cl at 3.87 to 3.88 Å]", "Ag": "6 Cl (2 at 2.66, 2 at 2.69 and 2 at 2.76 Å) [AgCl₆ octahedron, angles 85 to 95°]", "Lu": "6 Cl (2 at 2.56, 2 at 2.57 and 2 at 2.58 Å) [LuCl₆ octahedron]", "Cl1": "1 Lu at 2.56 Å, 1 Ag at 2.66 Å and 2 Tl at 3.20 and 3.38 Å", "Cl2": "1 Lu at 2.58 Å, 1 Ag at 2.76 Å and 2 Tl at 3.31 Å", "Cl3": "1 Lu at 2.57 Å, 1 Ag at 2.69 Å and 2 Tl at 3.23 and 3.26 Å"}, "lowest_mixture_of_other_formulas": [{"formula": "Tl2LuCl5", "space_group": "Pnma", "share_of_atoms": 0.8, "formation_energy_eV_per_atom": -1.963, "structure_is_by_analogy": true}, {"formula": "AgCl", "space_group": "Fm-3m", "share_of_atoms": 0.2, "formation_energy_eV_per_atom": -0.673, "structure_is_from": "the Materials Project"}], "energy_above_that_mixture_meV_per_atom": 11}, "notes_on_the_results": {"notes": ["The crystal's relaxation began in space group P-1 with 20 atoms in the primitive cell, and ended within 0.03 Å of a smaller cell in that group.", "Through its 6 Cl, Tl shares edges with 3 Tl, 2 Ag and 2 Lu, and corners with 2 Ag and 2 Lu. Through its 6 Cl, Ag shares edges with 4 Tl, and corners with 4 Tl and 6 Lu. Through its 6 Cl, Lu shares edges with 4 Tl, and corners with 4 Tl and 6 Ag.", "The formation energy is relative to hcp Tl, fcc Ag, hcp Lu (ferromagnetic in r²SCAN+rVV10, unlike the real metal; the moments lower that metal by about 25 meV per Lu atom) and Cl₂ molecules.", "No moments survive from a start with parallel spins.", "The band gap is indirect, from the zone-boundary point k = (0.5, 0.5, −0.5) to the zone-boundary point k = (0, 0.5, −0.5). The least direct gap lies at the zone-boundary point k = (0, 0.5, −0.5). Here k is in the reciprocal axes of the conventional cell."], "on_the_method": {"known_error": "On compounds with a large volume per atom in our tests, it missed measured formation enthalpies by 0.06 eV per atom and volumes by 1.7% on average. Its competing phases and elements may have used any of our builds. Put on one zero, their energies agreed within 0.13 meV per atom in nine of ten, but about one magnetic run in fifty ended in another state."}}, "run_times": {"relaxation_and_ground_state": ["The learned potential PET-MAD, first guess at the structure, which DFT may not use (20 atoms): 16 s on 4 vCPUs (AMD EPYC).", "Our DFT code, r²SCAN+rVV10 single point, 2 runs (spin-polarised): 6 s (20 atoms, 18 k-points) and 10 s (10 atoms, 48 k-points) on 16 vCPUs.", "Our DFT code, r²SCAN+rVV10 single point (10 atoms, 3×3×3 k-mesh): 15 s on 4 vCPUs (Intel Xeon).", "Our DFT code, r²SCAN+rVV10 relaxation, 4 runs: from 14 s (10 atoms, 150 k-points, 2 steps) to 36 s (20 atoms, 18 k-points, 9 steps) on 16 vCPUs (Intel Xeon), summing to 83 s.", "Our DFT code, r²SCAN+rVV10 single point with band energies, 2 runs (10 atoms, 48 k-points): 5 s (bands at 28 k-points) and 9 s (bands at 114 k-points) on 16 vCPUs (Intel Xeon).", "Our DFT code, r²SCAN+rVV10+SOC single point with band energies, 2 runs (10 atoms, 3×3×3 k-mesh): 12 s (bands at 10 k-points) and 23 s (with a search for the band edges over many further k-points) on 16 vCPUs (Intel Xeon).", "Together these used 42 vCPU-minutes."]}}